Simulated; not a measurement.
{"formula": "RhTeS", "space_group": "P2_1/c", "property": "relaxed structure and formation energy", "method": {"name": "r²SCAN", "program": "dft", "known_error": "On compounds other than oxides and halides in our tests, it missed measured formation enthalpies by 0.06 eV per atom and volumes by 1.6% on average. Its competing phases and elements may have used any of our builds. Put on one zero, their energies agreed within 0.13 meV per atom in nine of ten, but about one magnetic run in fifty ended in another state."}, "notes": ["A learned potential took the relaxation's first steps, and DFT finished it. No distortion of lower symmetry was looked for, except any that an order of spins or orbitals brings, so the crystal may be unstable against one.", "The values with spin–orbit coupling rest on a further run, with no atom moved. All the others leave it out.", "The hull is built from a list of measured and predicted phases of these elements, in the same method. Most of those were relaxed by a learned potential and then loosely by DFT, which in a few left the potential's cell as it was.", "In our tests the cohesive energies of 22 transition metals missed by 0.4 eV per atom on average, and a compound carries its elements' errors in proportion.", "The states at the Fermi level are averaged over about 0.1 eV.", "The formation energy is relative to fcc Rh, trigonal Te and orthorhombic S₈.", "Our list of phases has no other structure of this formula, so none was compared."], "structure": {"cell": {"a": 6.523, "b": 6.035, "c": 6.373, "beta": 106.83}, "sites": [["Rh", "4e", 0.2295, 0.0169, 0.2461], ["Te", "4e", 0.3558, 0.6245, 0.1558], ["S", "4e", 0.1318, 0.1285, 0.8643]], "relaxed_in": "r²SCAN", "before_relaxation": {"source": "a calculated one from the Alexandria database", "space_group": "P2_1/c", "cell": {"a": 6.492, "b": 6.076, "c": 6.425, "beta": 105.83}, "sites": [["Rh", "4e", 0.2302, 0.0163, 0.2445], ["Te", "4e", 0.3525, 0.6226, 0.1529], ["S", "4e", 0.1342, 0.1271, 0.8641]]}}, "values": {"formation_energy_eV_per_atom": -0.413, "energy_above_hull_meV_per_atom": 106, "cohesive_energy_eV_per_atom": 3.97, "band_gap_eV": 0.0, "states_at_fermi_level_per_eV_per_atom": 0.67, "unenhanced_sommerfeld_coefficient_mJ_per_K2_per_mol_of_atoms": 1.59, "density_g_per_cm3": 7.26, "volume_Å3_per_atom": 20.01, "magnetic_order": "none", "formation_energy_with_spin_orbit_eV_per_atom": -0.409, "band_gap_with_spin_orbit_eV": 0.0, "states_at_fermi_level_with_spin_orbit_per_eV_per_atom": 0.67, "dimensions_of_bonding": 3, "is_polar": false, "nearest_neighbours_Å": {"Rh–S": 2.41, "Rh–Te": 2.63}, "neighbours": {"Rh": "3 S (1 at 2.41, 1 at 2.42 and 1 at 2.43 Å) and 3 Te (1 at 2.63, 1 at 2.64 and 1 at 2.67 Å) [RhS₃Te₃ octahedron, angles 81 to 100°]", "Te": "3 Rh (1 at 2.63, 1 at 2.64 and 1 at 2.67 Å) and 1 S at 2.71 Å", "S": "3 Rh (1 at 2.41, 1 at 2.42 and 1 at 2.43 Å) and 1 Te at 2.71 Å"}, "shortest_distances_of_other_pairs_Å": {"Rh–Rh": 3.66}, "lowest_mixture_of_other_formulas": [{"formula": "RhS2", "space_group": "Pnma", "share_of_atoms": 0.5, "formation_energy_eV_per_atom": -0.568, "structure_is_by_analogy": true}, {"formula": "RhTe2", "space_group": "C2/m", "share_of_atoms": 0.5, "formation_energy_eV_per_atom": -0.469, "structure_is_by_analogy": true}], "energy_above_that_mixture_meV_per_atom": 106}, "notes_on_the_results": {"notes": ["Through its 3 S, Rh shares an edge with 1 Rh, and corners with 4 Rh (Rh–S–Rh 123 to 124°). That count leaves out Te.", "The RhTe₂ in the mixture lies 37 meV per atom below a measured form, which is in space group Pa-3 (COD 4124648).", "No lower state came from starting with parallel or opposed spins."]}, "run_times": {"relaxation_and_ground_state": ["The learned potential PET-MAD, first guess at the structure, which DFT may not use (12 atoms): 10 s on 4 vCPUs (Intel Xeon).", "r²SCAN single point, 3 runs (12 atoms): from 11 s (144 k-points, light settings) to 21 s (36 k-points, spin-polarised) on 4 vCPUs (Intel Xeon), summing to 46 s.", "r²SCAN single point, 9 runs: from 11 s (12 atoms, 150 k-points, spin-polarised, light settings) to 25 s (24 atoms, 72 k-points, spin-polarised, light settings) on 16 vCPUs, summing to 2.8 min.", "r²SCAN relaxation (12 atoms, 150 k-points, 8 steps): 26 s on 16 vCPUs (Intel Xeon).", "r²SCAN single point with band energies (12 atoms, 200 k-points, bands at 276 k-points): 12 s on 16 vCPUs (AMD EPYC).", "r²SCAN single point with density of states (12 atoms, 80 k-points, 640-point k-mesh for the density of states): 15 s on 16 vCPUs (Intel Xeon).", "r²SCAN+SOC single point with density of states (12 atoms, 80 k-points, 640-point k-mesh for the density of states): 60 s on 16 vCPUs (Intel Xeon).", "Together these used 78 vCPU-minutes."]}}